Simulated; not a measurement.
{"material": "amorphous SiO₂/largely crystalline HfO₂ with an oxide layer of 50% Ac and 50% Tl, at 3.6×10¹⁴ cations/cm²", "family": "thinner and thicker dipole layers between amorphous silica and largely crystalline hafnia", "design": {"dopant": "Ac", "codopant": "Tl", "share": 50, "cations": 4}, "added_cations_1e14_per_cm2": {"Ac": 1.81, "Tl": 1.81}, "method": "Learned potentials made this structure. NEP89 quenched the two films, and PET-MAD relaxed them, and then, with every mass set to 25 u, melted the middle of the stack at 5000 K, held it at 3200 K for 4.5 ps, cooled it to 1400 K in 9 ps and then to 100 K, and relaxed it. r²SCAN at 500 eV (PAW, Γ point, dipole correction) then relaxed it for up to 12 steps, towards 0.12 eV/Å. Atoms tagged 0 stayed where the potentials put them, and those tagged 2 moved as one body. The undoped stacks' and crystalline oxides' values were calculated beforehand in the DFT code, with the same PAW files. A threshold shift is the vacuum step of a blank, which is the same stack with a layer of HfO₂, less this stack's. The blank's layer has as many cations as this one. What HSE06 adds to the blank is taken from a blank with eight. No cell was tested for whether bonds still join the silica to the hafnia.", "check_against_measurements": "At this dose the method failed its check. With La, Al and Y, mean shifts from the blank were 0.165 V off, where predicting no shift gives 0.166, though the three came out in the measured order. From the stack with no layer, which wasn't the check's zero, they were 0.05 V off. The measured values were interpolated or scaled from other doses, and the other elements and quantities are unchecked at this one. No measured shift was compared for Ac. No measured shift was compared for Tl.", "limits": "There is no silicon channel, gate metal or fixed charge, and the layer was put at the interface by hand. The potentials have no explicit long-range electrostatics. PET-MAD's energies favour large dipoles more than r²SCAN's do, so it probably exaggerates differences between layers. The slab's free faces can set its gap. The melt's height is fixed by an assumed volume for each oxide, which the added thickness mostly repeats.", "note": "This is one small glass. Its step scatters from glass to glass by 0.6 to 1.2 V, depending on the layer, so only the mean of many is a prediction. A state's shares are as the DFT code divides it among the atoms, and another division would give other shares.", "zero_of_the_shifts": "The blank only adds HfO₂ to HfO₂, which should shift nothing, yet its vacuum step lies 0.21 ± 0.05 V from that of the stack with no layer, for an unknown cause. So the zero of these shifts is unsure by about that much, and those from the blank were mostly more negative than the measured ones.", "threshold_shift_of_all_cells_V": {"mean": -0.551, "standard_error": 0.073, "cells": 127, "mean_from_the_stack_with_no_layer": -0.332}, "r2SCAN": {"vacuum_step_hafnia_less_silica_eV": 0.191, "slab_gap_eV": 3.686, "highest_filled_state_shares": {"Si": 0.0, "O": 0.94, "Hf": 0.04, "Ac": 0.0, "Tl": 0.02}, "lowest_empty_state_shares": {"Si": 0.06, "O": 0.4, "Hf": 0.01, "Ac": 0.0, "Tl": 0.52}, "threshold_shift_V": -1.343, "largest_force_left_eV_per_angstrom": 0.113, "dopants": {"Ac": {"effective_coordination_number": 4.42, "oxygen_bond_angstrom": 2.466, "share_of_its_oxygens_on_Si": 0.18, "share_of_its_oxygens_on_Hf": 0.91}, "Tl": {"effective_coordination_number": 4.6, "oxygen_bond_angstrom": 2.692, "share_of_its_oxygens_on_Si": 0.9, "share_of_its_oxygens_on_Hf": 0.1}}, "Si_O_Si_bridges": 44, "oxygens_on_one_Si": 8, "O_O_bonds": 0}, "structure_from_the_learned_potentials": {"cell_angstrom": [10.5, 10.5, 28.0], "elements": "Si O O O O Si O Si O O O O O O O O Si O O O O Si Si O Si Si Si Si O O O O O O O O O Si O O O Si Si O O O Si O Si Si Si Si O O Si O O O O O O O Si Si O O Si Si O Si O O Hf O O O Hf O O Hf O Hf Hf Hf O O O Hf Hf Hf O O O O O O O O O O O Hf O Hf Hf O O O Hf Hf O Hf O Hf O O O O O Hf Hf O O O O O Hf O O O O Hf Hf O Hf O O O O O O O Hf Hf Ac Tl O Tl O Ac O O", "tags": "11111001100110100000000001110111011111111100100110011011011010110000000121211111112121121212121212212222112111111121222221222111221221112222122211111111", "positions_angstrom": [[1.781, 9.536, 11.367], [5.525, 2.857, 10.25], [6.491, 1.719, 15.717], [1.715, 7.946, 10.928], [4.428, 0.366, 10.395], [8.188, 0.898, 6.83], [1.486, 5.811, 5.181], [4.932, 1.677, 11.264], [10.278, 6.473, 11.993], [5.612, 6.841, 7.177], [10.018, 4.666, 8.44], [8.123, 3.095, 10.146], [10.051, 7.155, 14.537], [2.063, 1.444, 7.801], [8.951, 9.098, 10.184], [3.98, 1.221, 5.852], [5.26, 0.381, 6.423], [0.76, 6.857, 7.496], [5.217, 0.581, 8.023], [10.128, 4.132, 5.934], [8.543, 2.496, 7.156], [6.962, 6.324, 7.976], [1.515, 7.2, 6.09], [6.756, 0.891, 6.017], [4.861, 9.972, 9.131], [1.274, 6.44, 11.326], [9.37, 2.154, 10.686], [6.568, 5.169, 13.163], [9.312, 0.175, 5.855], [3.568, 2.203, 11.954], [6.585, 4.862, 11.565], [2.498, 5.767, 12.241], [3.102, 7.544, 6.303], [0.309, 9.885, 12.067], [6.036, 1.319, 12.402], [2.865, 9.761, 12.469], [6.264, 9.304, 9.712], [0.032, 3.109, 13.367], [1.724, 10.382, 9.945], [10.301, 1.594, 9.442], [6.519, 5.218, 9.153], [3.005, 2.254, 13.477], [1.259, 4.335, 5.894], [4.125, 8.691, 8.438], [1.398, 5.666, 9.871], [7.865, 5.227, 7.11], [2.407, 1.551, 6.17], [8.728, 8.591, 12.672], [9.215, 7.068, 13.153], [0.943, 5.465, 8.317], [9.067, 4.085, 7.189], [7.761, 9.157, 9.106], [3.566, 1.105, 14.444], [0.387, 9.993, 7.72], [9.257, 9.731, 11.629], [1.36, 2.11, 13.525], [1.448, 0.438, 5.474], [8.754, 0.82, 11.517], [8.408, 4.274, 16.998], [7.754, 7.709, 8.408], [10.199, 3.079, 11.739], [8.077, 10.421, 8.175], [6.73, 3.962, 10.243], [3.369, 5.368, 13.636], [0.643, 8.482, 5.537], [5.111, 9.277, 6.098], [0.287, 9.986, 6.096], [4.492, 8.036, 6.981], [2.027, 2.975, 5.437], [0.948, 0.635, 8.721], [1.867, 4.512, 7.397], [0.319, 4.5, 14.097], [8.394, 9.767, 21.281], [8.893, 6.275, 19.072], [4.514, 9.76, 22.767], [5.813, 5.61, 18.036], [4.467, 1.067, 18.747], [3.453, 9.697, 19.184], [4.993, 5.757, 13.407], [7.32, 1.814, 13.941], [9.35, 2.257, 14.061], [2.193, 8.261, 18.27], [0.56, 1.006, 22.378], [0.788, 5.864, 15.582], [7.279, 1.018, 20.998], [8.222, 0.036, 14.518], [8.385, 1.124, 17.309], [5.811, 1.013, 22.391], [4.224, 10.379, 15.9], [3.152, 6.251, 21.287], [0.654, 9.476, 18.722], [1.705, 9.753, 22.805], [9.554, 9.488, 16.649], [4.514, 6.255, 22.769], [0.669, 7.186, 17.295], [1.706, 6.251, 22.806], [5.794, 9.439, 15.177], [6.959, 6.267, 22.819], [1.709, 2.752, 22.805], [8.384, 2.866, 19.164], [4.564, 4.511, 20.804], [0.562, 8.004, 22.382], [4.56, 1.008, 20.806], [0.561, 4.504, 22.381], [10.01, 0.772, 18.522], [0.682, 1.251, 16.777], [4.517, 2.763, 22.76], [7.593, 8.174, 17.287], [7.26, 2.78, 17.379], [9.435, 8.149, 18.269], [0.589, 4.44, 17.033], [1.869, 2.776, 17.5], [3.228, 4.186, 17.014], [9.64, 4.391, 18.559], [9.807, 1.018, 20.794], [3.147, 2.72, 19.206], [9.811, 8.012, 20.798], [4.564, 8.003, 20.809], [9.764, 9.767, 22.752], [5.811, 4.513, 22.393], [8.397, 6.267, 21.287], [3.091, 8.881, 16.605], [7.282, 8.015, 21.001], [6.96, 2.765, 22.813], [6.957, 9.765, 22.811], [8.6, 9.775, 19.213], [4.307, 4.567, 18.568], [3.264, 6.505, 19.025], [2.033, 1.004, 20.99], [9.765, 6.262, 22.76], [5.579, 2.786, 18.46], [8.395, 2.768, 21.283], [3.15, 9.754, 21.288], [3.348, 1.268, 17.134], [7.479, 10.007, 16.33], [7.781, 6.273, 13.323], [9.809, 4.515, 20.798], [2.038, 8.002, 20.997], [7.282, 4.52, 21.003], [2.034, 4.503, 20.992], [0.416, 2.648, 18.896], [9.767, 2.763, 22.754], [5.813, 8.011, 22.396], [3.15, 2.755, 21.283], [0.144, 10.485, 14.864], [4.432, 6.568, 10.508], [2.6, 6.156, 14.813], [5.279, 8.972, 12.783], [6.873, 3.814, 13.931], [5.692, 7.806, 18.586], [3.332, 3.782, 13.932], [5.646, 10.371, 17.588]]}, "structure_after_r2SCAN": {"cell_angstrom": [10.5, 10.5, 28.0], "elements": "Si O O O O Si O Si O O O O O O O O Si O O O O Si Si O Si Si Si Si O O O O O O O O O Si O O O Si Si O O O Si O Si Si Si Si O O Si O O O O O O O Si Si O O Si Si O Si O O Hf O O O Hf O O Hf O Hf Hf Hf O O O Hf Hf Hf O O O O O O O O O O O Hf O Hf Hf O O O Hf Hf O Hf O Hf O O O O O Hf Hf O O O O O Hf O O O O Hf Hf O Hf O O O O O O O Hf Hf Ac Tl O Tl O Ac O O", "tags": "11111001100110100000000001110111011111111100100110011011011010110000000121211111112121121212121212212222112111111121222221222111221221112222122211111111", "positions_angstrom": [[1.761, 9.52, 11.297], [5.379, 2.939, 10.035], [5.973, 1.822, 15.439], [1.538, 7.987, 10.759], [4.378, 0.404, 10.343], [8.188, 0.898, 6.83], [1.486, 5.811, 5.181], [4.768, 1.816, 11.093], [10.163, 6.529, 11.883], [5.612, 6.841, 7.177], [10.018, 4.666, 8.44], [8.014, 3.061, 10.005], [9.968, 7.242, 14.428], [2.063, 1.444, 7.801], [8.98, 9.088, 10.14], [3.98, 1.221, 5.852], [5.26, 0.381, 6.423], [0.76, 6.857, 7.496], [5.217, 0.581, 8.023], [10.128, 4.132, 5.934], [8.543, 2.496, 7.156], [6.962, 6.324, 7.976], [1.515, 7.2, 6.09], [6.756, 0.891, 6.017], [4.861, 9.972, 9.131], [1.171, 6.497, 11.253], [9.299, 2.198, 10.592], [6.468, 5.27, 13.11], [9.312, 0.175, 5.855], [3.37, 2.364, 11.707], [6.516, 4.74, 11.565], [2.419, 5.894, 12.145], [3.102, 7.544, 6.303], [0.313, 9.971, 11.989], [5.892, 1.589, 12.232], [2.918, 9.578, 12.335], [6.268, 9.325, 9.706], [-0.152, 3.219, 13.267], [1.752, 10.409, 9.909], [10.295, 1.617, 9.399], [6.51, 5.273, 9.158], [2.814, 2.439, 13.244], [1.259, 4.335, 5.894], [4.125, 8.691, 8.438], [1.377, 5.654, 9.853], [7.865, 5.227, 7.11], [2.407, 1.551, 6.17], [8.727, 8.719, 12.646], [9.138, 7.143, 13.058], [0.943, 5.465, 8.317], [9.067, 4.085, 7.189], [7.76, 9.157, 9.101], [3.388, 1.228, 14.099], [0.387, 9.993, 7.72], [9.262, 9.796, 11.55], [1.187, 2.248, 13.356], [1.448, 0.438, 5.474], [8.716, 0.852, 11.404], [7.622, 4.571, 16.75], [7.754, 7.709, 8.408], [10.032, 3.212, 11.625], [8.077, 10.421, 8.175], [6.646, 3.959, 10.173], [3.26, 5.526, 13.555], [0.643, 8.482, 5.537], [5.111, 9.277, 6.098], [0.287, 9.986, 6.096], [4.492, 8.036, 6.981], [2.027, 2.975, 5.437], [0.948, 0.635, 8.721], [1.867, 4.512, 7.397], [0.192, 4.594, 14.007], [7.666, 10.085, 20.99], [8.15, 6.55, 18.826], [3.785, 10.078, 22.476], [4.997, 5.93, 17.625], [3.777, 1.414, 18.447], [2.785, 10.044, 18.883], [4.896, 5.887, 13.276], [7.07, 1.999, 13.813], [9.146, 2.348, 13.908], [1.551, 8.588, 18.028], [-0.169, 1.323, 22.087], [0.668, 5.945, 15.558], [6.55, 1.336, 20.707], [7.766, 0.166, 14.346], [7.812, 1.441, 17.068], [5.082, 1.331, 22.101], [3.706, 10.614, 15.68], [2.423, 6.569, 20.996], [0.01, 9.721, 18.567], [0.976, 10.071, 22.515], [8.995, 9.748, 16.525], [3.785, 6.572, 22.478], [0.136, 7.37, 17.15], [0.977, 6.568, 22.515], [5.255, 9.512, 15.135], [6.23, 6.584, 22.529], [0.98, 3.07, 22.514], [7.605, 3.188, 18.899], [3.835, 4.828, 20.513], [-0.167, 8.322, 22.092], [3.831, 1.326, 20.515], [-0.168, 4.821, 22.09], [9.357, 0.999, 18.298], [0.095, 1.423, 16.618], [3.788, 3.08, 22.47], [7.03, 8.411, 17.075], [6.563, 3.033, 17.105], [8.818, 8.376, 18.102], [-0.208, 4.615, 16.794], [1.107, 3.027, 17.274], [2.27, 4.682, 16.736], [8.868, 4.676, 18.281], [9.078, 1.335, 20.503], [2.423, 3.043, 18.893], [9.082, 8.33, 20.508], [3.835, 8.321, 20.518], [9.035, 10.085, 22.461], [5.082, 4.831, 22.103], [7.668, 6.584, 20.996], [2.313, 9.267, 16.278], [6.553, 8.333, 20.71], [6.231, 3.082, 22.523], [6.228, 10.082, 22.52], [7.895, 10.054, 18.929], [3.54, 4.928, 18.263], [2.576, 6.808, 18.771], [1.304, 1.321, 20.699], [9.036, 6.579, 22.469], [4.831, 3.151, 18.096], [7.666, 3.085, 20.992], [2.421, 10.072, 20.998], [2.744, 1.608, 16.772], [6.962, 10.263, 16.164], [7.673, 6.398, 13.151], [9.08, 4.833, 20.507], [1.308, 8.32, 20.706], [6.553, 4.838, 20.712], [1.304, 4.82, 20.701], [-0.32, 2.907, 18.659], [9.038, 3.081, 22.463], [5.084, 8.328, 22.105], [2.421, 3.073, 20.992], [-0.23, 10.493, 14.767], [4.392, 6.665, 10.554], [2.485, 6.354, 14.674], [5.297, 9.003, 12.825], [6.743, 4.012, 14.025], [5.063, 8.123, 18.303], [3.218, 3.921, 13.77], [5.048, 10.716, 17.399]]}, "run_times": ["melt and quench of 2 cells with the learned potential PET-MAD, 64 runs (152 atoms): 2,760 to 8,044 s each on 4 vCPUs (AMD EPYC).", "r²SCAN relaxation, 127 runs (152 atoms): 263 to 1,882 s each on 16 vCPUs (AMD EPYC, Intel Xeon).", "HSE06 single point, 4 runs (152 atoms): 665 to 1,235 s each on 16 vCPUs (AMD EPYC, Intel Xeon)."]}